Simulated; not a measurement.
{"formula": "BaAu2SnSi", "space_group": "P4/nmm", "property": "electric field gradients and quadrupole couplings", "method": {"name": "r²SCAN", "program": "dft", "known_error": "In our tests on 74 crystals, 83 quadrupole couplings of various elements lay typically 10% from the measured ones, and within 25% four times in five, though small ones can be far off."}, "notes": ["Spin–orbit coupling is left out, which can move the gradients at and beside Au and Sn. In our tests it moved some heavy elements' by next to nothing, and Bi's in Bi₂Se₃ by over half."], "caution": "Some of these results are doubtful; see the notes after them.", "structure": {"origin_choice": 2, "cell": {"a": 4.624, "c": 11.034}, "sites": [["Ba", "2c", 0.25, 0.25, 0.2342], ["Au", "2a", 0.75, 0.25, 0], ["Au", "2c", 0.25, 0.25, 0.661], ["Sn", "2b", 0.75, 0.25, 0.5], ["Si", "2c", 0.25, 0.25, 0.8864]], "relaxed_in": "r²SCAN", "starting_structure": "a calculated one from the Open Quantum Materials Database"}, "values": {"sites": null}, "ground_state": {"method": "r²SCAN", "program": "dft", "energy_above_hull_meV_per_atom": 21, "magnetic_order": "none"}, "notes_on_the_results": {"notes": ["The gradients are for atoms at rest. Vzz is the tensor's principal value of largest size, in 10²¹ V/m², and η its asymmetry. C_Q is the size of eQVzz/h, for ¹⁹⁷Au, which has spin 3/2 and Q = +547 mb (Stone, IAEA, INDC(NDS)-0833, 2021). A site's number counts its element's sites in the structure's order. None is given as a value, since a gradient at Au didn't settle.", "The gradient at Au1 didn't settle, since its Vzz of about −0.81 changes by 0.22 on a coarser mesh of k-points.", "At Au2, Vzz = −14.9 along c (towards a neighbouring Si) and η = 0, so ¹⁹⁷Au has C_Q = 198 MHz and its NQR line at 98.8 MHz.", "By Löwdin's projections, Au2's d orbitals hold 9.60 electrons, and dxy + dx²−y² − (dxz + dyz)/2 − dz² is +0.04, with z along the axis of Vzz. These counts move charge from anions to cations, so they compare only between sites with like neighbours, and to about 0.03 electron. A positive imbalance makes Vzz more positive, but uneven p orbitals, which aren't counted, often outweigh it.", "Vzz at other sites: Ba +4.47, Sn −14.2, Si −0.13. Vzz at Si is unsure, since it changes much with the k-points.", "At another element's site that isn't called unsure, a coarser mesh of k-points may change the gradient by up to a quarter, or by 0.04 × 10²¹ V/m² where it is small."]}, "run_times": {"this_property": ["r²SCAN single point with electric field gradients (10 atoms, 1,620 k-points, 800 eV cutoff): 45 s on 16 vCPUs (AMD EPYC).", "r²SCAN single point with electric field gradients (10 atoms, 784 k-points, 800 eV cutoff): 89 s on 4 vCPUs (AMD EPYC).", "r²SCAN single point (10 atoms, 384 k-points): 28 s on 4 vCPUs (AMD EPYC).", "Together these used 20 vCPU-minutes."]}}